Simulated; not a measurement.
{"formula": "Cs2BaCaBr6", "space_group": "Pmmn", "property": "orbital make-up of the electronic states", "method": {"name": "r²SCAN+rVV10, with Löwdin's projections of the states", "program": "our DFT code", "known_error": "In our tests on 61 crystals, our DFT code and VASP agreed within 0.05 eV on a centre and 1 point on a share nine times in ten, but another choice of orbitals often changes a share by 10 to 60% of itself, and typically moves a centre by 0.1 eV, or by 0.3 for an early metal's d and 0.7 for a metal's p."}, "notes": ["Our DFT code projects the states on free atoms' orbitals, made orthogonal by Löwdin's method, and our own script averages over energy, so counts and shares are approximate.", "A shell's centre is the mean energy of the middle 80% of its filled states, over all its element's atoms, and its marks are the means around their 10% and 90% points. Its count includes its share of the bonds, so a formally empty shell has one too.", "Energies are from the valence-band top, and states are counted down to −17 eV. A shell may have gaps between its marks, so its centre is a mean and needn't be a level. Weight in a distant band can pull a mark far out, and the centre too.", "The shares of the highest filled and the lowest empty state are means over any states that are degenerate with them. Those within 0.3 eV can differ, since a flatter band nearby can outweigh that state.", "The empty d shells of Ba and Ca are projected on for the shares, and not for the counts.", "The empty d shell of Cs isn't projected on, so the other atoms' shares take in part of that weight.", "The d shells of Ba and Ca are wide enough to take in part of the neighbours' states, so their weight in the filled states can be too high.", "These states are calculated without spin–orbit coupling, which would split Ba 5p, Br 4p and Cs 5p.", "The remaining notes are on the crystal's structure and ground state.", "The gap of a halide in r²SCAN+rVV10 is typically 25 to 35% too narrow, by our tests."], "caution": "Some of these results are doubtful; see the notes after them.", "structure": {"origin_choice": 2, "cell": {"a": 8.185, "b": 11.825, "c": 8.673}, "sites": [["Cs", "4e", 0.25, 0.0234, 0.2082], ["Ba", "2a", 0.25, 0.25, 0.7206], ["Ca", "2b", 0.25, 0.75, 0.7743], ["Br", "4e", 0.25, 0.5102, 0.7796], ["Br", "4f", 0.0037, 0.25, 0.4471], ["Br", "4f", 0.5109, 0.25, 0.986]], "relaxed_in": "r²SCAN+rVV10", "starting_structure": "a calculated one from the Alexandria database"}, "values": {"filled_shells": {"Cs 5p": {"electrons_per_atom": 6.0, "centre_eV": -6.72, "lower_mark_eV": -6.8, "upper_mark_eV": -6.7}, "Ba 5p": {"electrons_per_atom": 6.0, "centre_eV": -10.83, "lower_mark_eV": -11.8, "upper_mark_eV": -10.7}, "Br 4p": {"electrons_per_atom": 5.8, "centre_eV": -0.87, "lower_mark_eV": -1.6, "upper_mark_eV": -0.2}}, "shares_within_0.3_eV_of_the_valence_band_top_percent": {"Br 4p": 99, "the rest": 1}, "shares_within_0.3_eV_of_the_conduction_band_bottom_percent": {"Ba 5d": 8, "Ca 3d": 2, "Br 4p": 2, "the rest": 88}, "shares_of_the_highest_filled_state_percent": {"Br 4p": 100}, "shares_of_the_lowest_empty_state_percent": {"Ba 5d": 6, "Ca 3d": 1, "the rest": 93}}, "ground_state": {"method": "r²SCAN+rVV10", "program": "our DFT code", "energy_above_hull_meV_per_atom": 66, "magnetic_order": "none"}, "notes_on_the_results": {"notes": ["The highest energy at which Cs 5p holds most of the states is −6.67 eV, and the next band begins 4.35 eV above that. The highest energy at which Ba 5p holds most of the states is −10.77 eV, and the next band begins 3.95 eV above that.", "The rest of the states lies in shells that aren't named, such as most elements' outer s, or in no orbital, as between the atoms. At the conduction-band bottom it is so large that the named shells are a poor description. Most metals' empty p shells aren't projected on, so their neighbours' counts and shares take in part of that weight."]}, "run_times": {"this_property": ["Our DFT code, r²SCAN+rVV10 single point with density of states, 2 runs (20 atoms, 3×3×3 k-mesh, 245-point k-mesh for the density of states): 49 s to 2.0 min each on 16 vCPUs (Intel Xeon).", "Of these, the runs added for the analysis of the shells (methods run: r²SCAN+rVV10) used 13 vCPU-minutes.", "Of these, the runs added for the analysis of the band edges (methods run: r²SCAN+rVV10) used 33 vCPU-minutes.", "A calculation may also rest on runs that weren't added for it."]}}